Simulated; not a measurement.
{"formula": "Ag2HgICl3", "space_group": "Cm", "property": "spin–orbit splittings at the band edges", "method": {"name": "r²SCAN with spin–orbit coupling", "program": "dft", "known_error": "In our tests on 11 semiconductors with no atom heavier than tellurium, r²SCAN's split-off energies were typically 5% under the measured ones (in Carrier and Wei, arXiv:cond-mat/0403409), while its gaps are usually too narrow, and its spin splittings have had only one test against measurement (Sakano et al., arXiv:1205.3005)."}, "notes": ["The bands, and so the gap, were made self-consistent with spin–orbit coupling, with no atom moved.", "Coordinates of k are in the reciprocal axes of the conventional cell.", "The remaining notes are on the crystal's structure and ground state.", "r²SCAN+rVV10 puts Cu's and Ag's filled d levels too high, so such a compound's gap is typically 1 to 2 eV too narrow, and can close."], "values": {"r²SCAN_gap_without_the_coupling_eV": 1.34, "r²SCAN_gap_with_the_coupling_eV": 1.28, "valence_top_at": "near k = (0.58, 0, 0)", "conduction_bottom_at": "near k = (0.02, 0, 0.01)", "valence_spin_splitting_meV": 18, "conduction_spin_splitting_meV": 11, "conduction_spin_splitting_coefficient_α_eV_Å": 0.32}, "structure": {"cell": {"a": 13.54, "b": 4.215, "c": 6.785, "beta": 112.15}, "sites": [["Ag", "2a", 0, 0, 0], ["Ag", "2a", 0.2536, 0, 0.2186], ["Hg", "2a", 0.523, 0, 0.5308], ["I", "2a", 0.3707, 0, 0.695], ["Cl", "2a", 0.1386, 0, 0.8088], ["Cl", "2a", 0.6215, 0, 0.2941], ["Cl", "2a", 0.8784, 0, 0.2159]], "relaxed_in": "r²SCAN+rVV10", "starting_structure": "a calculated one from the Open Quantum Materials Database"}, "ground_state": {"method": "r²SCAN+rVV10", "program": "dft", "energy_above_hull_meV_per_atom": 23, "magnetic_order": "none"}, "notes_on_the_results": {"notes": ["Without the coupling, neither edge is a threefold level that lies clear of the other bands, so no split-off energy is given.", "Spins at the valence edge: the band's two branches lie 18 meV apart, with their spins along [0 1 0]. The edge is a valley away from the k-points at which time reversal makes them meet, so it has no linear coefficient. Of such points the band comes nearest to the edge at the zone-boundary point k = (1, 0, 0), 33 meV lower, near which its branches part by 2αk, with α of 0.08 eV Å along [0 1 0], 0.07 roughly along [1 0 2], and next to nothing at right angles to both.", "Spins at the conduction edge: the band's two branches lie 11 meV apart. The edge lies 0.017 Å⁻¹ from Γ, where time reversal makes them meet, and 3.0 meV lower than the band there. Near Γ they part by 2αk, with a linear coefficient α of 0.32 eV Å roughly along [1 0 2], 0.20 along [0 1 0], and next to nothing at right angles to both. The spins circle round the point at right angles to k, in Rashba's pattern. Their component along any one axis makes up at most 73% of their squared length, with each direction of k weighted by its splitting squared. Rashba's pattern makes up 93% of the spins' squared length, with the same weights.", "The remaining notes are on the crystal's structure and ground state.", "The crystal's relaxation began in space group P1 with 7 atoms in the primitive cell, and ended within 0.03 Å of the higher symmetry of space group Cm."]}, "run_times": {"this_property": ["r²SCAN single point, 2 runs (7 atoms): 16 s (60 k-points) and 47 s (240 k-points) on 4 vCPUs (Intel Xeon).", "r²SCAN single point with band energies (7 atoms, 60 k-points, bands at 212 k-points): 11 s on 16 vCPUs (Intel Xeon).", "r²SCAN single point with band energies (7 atoms, 60 k-points, bands at 60 k-points): 26 s on 4 vCPUs (Intel Xeon).", "r²SCAN+SOC single point with band energies (7 atoms, 60 k-points, with a search for the band edges over many further k-points): 35 s on 16 vCPUs (Intel Xeon).", "Together these used 18 vCPU-minutes."]}}